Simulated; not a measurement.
{"formula": "Y5O4(SeO3)2Br3", "space_group": "C2/m", "property": "spin–orbit splittings at the band edges", "method": {"name": "r²SCAN with spin–orbit coupling", "program": "dft", "known_error": "In our tests on 11 semiconductors with no atom heavier than tellurium, r²SCAN's split-off energies were typically 5% under the measured ones (in Carrier and Wei, arXiv:cond-mat/0403409), while its gaps are usually too narrow, and its spin splittings have had only one test against measurement (Sakano et al., arXiv:1205.3005)."}, "notes": ["The bands, and so the gap, were made self-consistent with spin–orbit coupling, with no atom moved.", "The crystal has an inversion, which with time reversal keeps every level twofold, so no band's spins are split.", "Coordinates of k are in the reciprocal axes of the conventional cell.", "The remaining notes are on the crystal's structure and ground state.", "The gap in r²SCAN is typically 20 to 30% too narrow, by our tests."], "values": {"r²SCAN_gap_without_the_coupling_eV": 4.13, "r²SCAN_gap_with_the_coupling_eV": 4.02, "valence_top_at": "Γ", "conduction_bottom_at": "near k = (0.02, 0.52, 0.5)", "valence_spin_splitting_meV": 0, "valence_spin_splitting_coefficient_α_eV_Å": 0, "conduction_spin_splitting_meV": 0, "conduction_spin_splitting_coefficient_α_eV_Å": 0}, "structure": {"cell": {"a": 12.211, "b": 5.462, "c": 10.062, "beta": 88.6}, "sites": [["Y", "2a", 0, 0, 0], ["Y", "4i", 0.29, 0, 0.9009], ["Y", "4i", 0.3953, 0, 0.2268], ["Se", "4i", 0.0855, 0, 0.3052], ["Br", "2d", 0, 0.5, 0.5], ["Br", "4i", 0.1785, 0, 0.6401], ["O", "4i", 0.2181, 0, 0.2642], ["O", "8j", 0.0492, 0.2377, 0.1986], ["O", "8j", 0.1454, 0.253, 0.9426]], "relaxed_in": "r²SCAN", "starting_structure": "a guess, made by putting other elements into another crystal's structure, and relaxing or resizing it with learned potentials"}, "ground_state": {"method": "r²SCAN", "program": "dft", "energy_above_hull_meV_per_atom": 0, "magnetic_order": "none"}, "notes_on_the_results": {"notes": ["Without the coupling, neither edge is a threefold level that lies clear of the other bands, so no split-off energy is given."]}, "run_times": {"this_property": ["r²SCAN+SOC single point with band energies (20 atoms, 30 k-points, with a search for the band edges over many further k-points): 15 s on 16 vCPUs (AMD EPYC)."]}}